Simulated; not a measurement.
{"formula": "Cd7ZnTe8", "space_group": "F-43m", "property": "refractive index and optical absorption", "method": {"name": "r²SCAN+rVV10 by independent particles, moved to HSE06's gap, without excitons, local fields, phonons or spin–orbit coupling", "program": "dft", "known_error": "In our tests on 54 crystals with direct gaps over 1.2 eV, it missed the refractive index measured below the gap by 3% on average, while Abbe numbers were about a quarter too high, and absorption near the edge was often only half the measured."}, "notes": ["The onsets share the error of HSE06's gap. In our tests on 150 semiconductors to which it gave 1 to 4 eV, HSE06 missed the measured gap by 0.3 eV on average, and was up to about 1 eV too narrow in ionic ones.", "The remaining notes are on the crystal's structure and ground state.", "Without spin–orbit coupling, a narrow gap in r²SCAN+rVV10 of a compound of Sb, Te, Hg or Tl can be too wide as well as too narrow.", "With spin–orbit coupling a gap in r²SCAN+rVV10 is usually too narrow, so it needn't be nearer the real one than the gap without."], "caution": "Some of these results are doubtful; see the notes after them.", "structure": {"cell": {"a": 12.924}, "sites": [["Cd", "4a", 0, 0, 0], ["Cd", "24g", 0.0015, 0.25, 0.25], ["Zn", "4b", 0.5, 0.5, 0.5], ["Te", "16e", 0.3804, 0.3804, 0.3804], ["Te", "16e", 0.8749, 0.8749, 0.8749]], "relaxed_in": "r²SCAN+rVV10", "starting_structure": "an ordered model of a disordered alloy, made by putting other elements into a structure from the Materials Project or the Crystallography Open Database and relaxing it with the learned potential PET-OMat"}, "values": {"refractive_index_at_long_wavelengths": 2.69, "electronic_permittivity": 7.23, "refractive_index_at_589_nm": 3.0, "abbe_number": null, "onset_of_direct_absorption_at_1_per_μm_eV": 1.64, "onset_above_band_gap_eV": 0.03, "onset_of_direct_absorption_at_10_per_μm_eV": 2.86, "direct_absorption_at_589_nm_per_μm": 4.4, "efficiency_of_an_ideal_solar_cell_0.5_μm_thick_by_direct_absorption_percent": 28.6}, "ground_state": {"method": "r²SCAN+rVV10", "program": "dft", "energy_above_hull_meV_per_atom": 7, "magnetic_order": "none"}, "notes_on_the_results": {"notes": ["Every transition is moved up by 0.41 eV, which makes the least direct gap 1.61 eV, as in HSE06. That is also its band gap.", "The transition across r²SCAN+rVV10's least direct gap, at Γ, is allowed: its Kane energy 2|p|²/m is 11.32 eV, as a mean over polarisations. That is summed over the 3 transitions within about 0.03 eV of the lowest.", "Up to 9 eV, the mean ε₂, smoothed, has peaks of 18 at 5.2 eV and 9.2 at 6.5 eV.", "Light of 589 nm lies above the direct gap, so the index there is the real part of a complex one, which we haven't tested and which can change fast with the wavelength. The index rises by 0.1409 from 656 to 486 nm, for an Abbe number of 14.2, which doesn't count, since the crystal absorbs at or near those wavelengths.", "Sunlight (AM1.5G) offers 25.3 mA/cm² above the band gap of 1.61 eV, of which a film 500 nm thick on a mirror, with no reflection at its front, absorbs 23.8. With only the radiative loss of a perfect absorber with that gap, a film's efficiency would be 28.6%.", "Spin–orbit coupling, which is left out, narrows the band gap by 0.30 eV, and may move the onsets by as much. The absorption at 589 nm could then be much stronger. A solar cell's efficiency could be far from this one.", "The remaining notes are on the crystal's structure and ground state.", "The ground state's band edges weren't searched for again with spin–orbit coupling, so its gap with that may be too wide."]}, "run_times": {"this_property": ["HSE06 single point with band energies (16 atoms, 3×3×3 k-mesh, bands at 1 k-point): 51 s on 16 vCPUs (AMD EPYC).", "r²SCAN+rVV10 single point with independent-particle optics, 2 runs (16 atoms, 3×3×3 k-mesh): 44 s (1 k-point for the optics, 27 empty bands) and 5.4 min (93 empty bands) on 4 vCPUs (AMD EPYC).", "Together these used 38 vCPU-minutes."]}}